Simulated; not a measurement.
{"formula": "CuAsTeO6", "space_group": "P-31c", "property": "lattice thermal conductivity", "of": {"temperature_K": 300}, "method": {"name": "the phonons' Boltzmann equation with three-phonon, four-phonon and isotope scattering but none by electrons, and wave-like tunnelling between branches, on forces from r²SCAN", "program": "The DFT code, phono3py 4.13 and FourPhonon 1.3, with our own scripts for the force constants", "known_error": "In our tests near 300 K, some in PBEsol, crystals that were too anharmonic for this method or had imaginary modes came out at 0.3 to 4 times the measured value."}, "notes": ["The crystal is taken as perfectly ordered, and any mixing of its elements on one kind of site, as in a solid solution, would usually lower the conductivity, and greatly if their masses differ widely.", "In r²SCAN the crystal has no gap, or one of under 0.1 eV. Heat that electrons carry, which is most of a good metal's, is left out, and so is their scattering of phonons. In our test, InAs, InSb and black phosphorus, whose calculated gaps are under 0.1 eV, came within 13% of their measured conductivities. Cu, TiC and θ-TaN came within 15% of the lattice's part in published calculations that have that scattering, but W was 4 times as high. Al was about 2 to 3.5 times as high as published even without it. TiN, HfN, TaC and NbC, which were checked for their high values, were 4 to 9 times as high as published lattice parts.", "The supercells' electrons are smeared by 0.2 eV, which weakens any anomaly that comes from the Fermi surface.", "Wavevectors q are in the reciprocal axes of the conventional cell.", "The values leave out spin–orbit coupling.", "The remaining notes are on the crystal's structure and ground state.", "r²SCAN binds monovalent Cu in oxides too weakly against divalent Cu and the metal, by about 0.1 eV for each Cu atom in our test against measurement. So it makes Cu₂O unstable against CuO and Cu, though the real one is stable.", "r²SCAN puts Cu's and Ag's filled d levels too high, so such a compound's gap is typically 0.8 to 1.5 eV too narrow, and can close."], "caution": "Some of these results are doubtful; see the notes after them.", "structure": {"cell": {"a": 5.013, "c": 9.336}, "sites": [["Cu", "2b", 0, 0, 0], ["As", "2c", "1/3", "2/3", 0.25], ["Te", "2d", "2/3", "1/3", 0.25], ["O", "12i", 0.0147, 0.3721, 0.1381]], "relaxed_in": "r²SCAN", "starting_structure": "a calculated one from the Alexandria database"}, "values": {"conductivity_W_per_m_K": null}, "ground_state": {"method": "r²SCAN", "program": "dft", "energy_above_hull_meV_per_atom": 108, "magnetic_order": "none"}, "notes_on_the_results": {"notes": ["The conductivity isn't settled, since at 300 K the calculated widths of its phonons are on average 8.5% of their frequencies, and we trust this perturbation theory only up to 8%. Without four-phonon scattering, whose calculated rates are unsure once they are so high, the mean width would be 4.1%. The fitted force constants give no imaginary phonon.", "The solution itself came to 1.91 W/(m K), as a mean over directions. That and the figures below may be far off, and count as no values. In our tests, crystals that were too anharmonic mostly came out at 0.4 to 0.9 times their measured conductivities, but CuI at 4 times. The force constants were fitted to the forces in 78 randomly displaced supercells, without the long-range forces of Born charges, which need a gap.", "By direction, the solution came to 2.47 W/(m K) in the plane of a and b, and 0.80 along c.", "The heat capacity is 2.75 MJ/(m³ K). In displacements as large as classical thermal motion's, the cubic forces are 13% of the harmonic ones. The strongest bonds set that figure, which says little of a loosely held atom. Over all the modes, most of which carry little heat, the phonons' widths are on average 8.5% of their frequencies, and would be 4.1% without four-phonon scattering. Four-phonon collisions make 18% of the scattering of those that carry the heat.", "Half of the heat is carried by phonons below 187 cm⁻¹, and nine tenths below 370, in a spectrum that reaches 669. Half is carried by free paths of over 2.8 nm, in modes that hold 4.7% of the heat capacity. Half is carried by phonons that are faster than 2.7 km/s, and half by those that live longer than 1.3 ps. These medians follow whichever modes still carry the heat, so more scattering can raise them. Those figures are of the mean over directions. In the worst one, half of the heat is carried by modes that hold 2.5% of the heat capacity, and the carriers' velocities have a median component that way of 1.0 km/s, and their lifetimes a median of 1.5 ps. In the best, those are 2.7%, 2.2 km/s and 1.3 ps.", "By frequency, in steps of 50 cm⁻¹ from zero, the shares of the heat are 11, 23, 10, 12, 12, 7, 14, 5 and 3%, with 3% above 450. By branch, counted from the lowest at each wavevector, the first 6 carry 5, 5, 4, 3, 14 and 0%, and the other 48 together 68%.", "These are the 8 modes with the largest shares of the heat on this mesh of 405 wavevectors, each with its number of equivalent wavevectors, its frequency, speed and lifetime, and their joint share: branch 5 at q = (1/9, 0, 1/5), ×12, 58 cm⁻¹, 5.8 km/s, 2.9 ps, 6.1%; branch 5 at q = (1/9, 0, 0), ×6, 57 cm⁻¹, 6.2 km/s, 3.7 ps, 5.2%; branch 11 at q = (2/9, 0, 0), ×6, 118 cm⁻¹, 6.0 km/s, 1.9 ps, 1.6%; branch 11 at q = (2/9, 0, 1/5), ×12, 120 cm⁻¹, 5.7 km/s, 1.1 ps, 1.6%; branch 4 at q = (1/9, 0, 1/5), ×12, 51 cm⁻¹, 4.8 km/s, 1.3 ps, 1.3%; branch 2 at q = (1/9, 0, 1/5), ×12, 31 cm⁻¹, 2.8 km/s, 2.3 ps, 1.1%; branch 14 at q = (4/9, 0, 1/5), ×12, 212 cm⁻¹, 4.1 km/s, 1.6 ps, 1.0%; branch 5 at q = (1/9, 0, 2/5), ×12, 67 cm⁻¹, 3.9 km/s, 1.4 ps, 1.0%. The modes nearest Γ also stand for the longer waves that the mesh misses, so their shares, and those of the lowest frequencies, depend on the mesh. The four-phonon rates are sampled at random, so the lifetime and share of a mode that is scattered mostly that way can be far off.", "It would be 34% higher without four-phonon scattering, the same with one isotope of each element, and 2% lower by relaxation times, which treat every collision as resisting the flow. Tunnelling between modes gives 18% of it, or 0.35 W/(m K), which is left out of the shares of the heat above. Our own correction for the longest sound waves, which phono3py's mesh samples poorly, gives 5% of the conductivity. In grains of 100 nm, whose walls scatter every phonon, it is 1.83 W/(m K), or 96% as much. That includes 0.35 W/(m K) of tunnelling, which was calculated again with the walls' scattering added to the modes' widths. Of the heat in those grains, tunnelling aside, half is carried below 189 cm⁻¹ and nine tenths below 373, and the lowest three branches carry 15%. With tunnelling, the conductivity within such a grain is 2.36 W/(m K) along a, 2.36 along b and 0.77 along c. Tunnelling isn't calculated again for the mean values without four-phonon scattering and with one isotope of each element, but is held at 0.35 W/(m K).", "By the fitted force constants, the lowest optical mode at Γ is 9 cm⁻¹, moving the atoms mostly perpendicular to c, with 42% of its kinetic energy on Te, 33% on O and 25% on As; and the lowest mode of the waves that double the cell, at A, is 14 cm⁻¹, moving the atoms mostly perpendicular to c, with 38% of its kinetic energy on Te, 29% on O, 22% on As and 10% on Cu. Under 40 cm⁻¹ the fit can be off by tens of cm⁻¹, and can hide a weak instability. A mode can be low because its atoms are heavy, so these shares needn't show which atom is held most loosely.", "At 300 K its phonons are strongly damped. Heat then also shifts their frequencies, which is left out, and can change the value by a third or more.", "In its harmonic spectrum, by frozen waves, a mode at Γ or on the zone's boundary is too soft, beside the calculation's noise, to be sure of its frequency or that it's real."]}, "run_times": {"this_property": ["Drawing of randomly displaced supercells: 2 s on 4 vCPUs (AMD EPYC).", "r²SCAN single point, 82 runs: from 12 s (54 atoms, 3×3×3 k-mesh) to 1.9 min (90 atoms, 48 k-points) on 16 vCPUs, summing to 54 min.", "phono3py and FourPhonon, phonon Boltzmann transport with three-phonon scattering and randomly sampled four-phonon processes, after a fit of force constants to given forces (18 atoms, 405 three-phonon q-points): 3.6 min on 16 vCPUs (AMD EPYC).", "Together these used 15 vCPU-hours."]}}